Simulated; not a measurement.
{"formula": "Cu2BeSiS4", "space_group": "I-42m", "property": "point defect", "of": {"defect": "Be on Cu's site"}, "method": {"name": "r²SCAN supercell at one k-point, searched from several starting structures in PBEsol, corrected for its size, and set against HSE06's band edges", "program": "VASP 6.6.1, with our DFT code for the band edges and the permittivity, and pydefect 0.10.1 for the correction"}, "notes": ["Charges from +1 to −1 were calculated, in a supercell of 48 atoms whose images lie 9.5 Å apart. There, at one mean-value k-point, away from Γ, VASP relaxed eleven defect structures with PBEsol, and then, with r²SCAN, the best at each charge that the defect held. A relaxation stops, often at its first step in the second functional, once it is predicted to gain under 4 meV more in the first or 8 meV in the second, and that gain is counted. One that runs out of steps may have up to 50 meV left. The size correction (after Kumagai and Oba) uses a static permittivity of 8.3 to 8.8 by axis.", "The remaining notes are on the crystal's structure and ground state.", "r²SCAN puts Cu's and Ag's filled d levels too high, so such a compound's gap is typically 0.6 to 1.1 eV too narrow, and can close."], "caution": "Some of these results are doubtful; see the notes after them.", "values": {"host_band_gap_eV": 2.71, "stable_charges": null, "transition_levels": [{"charges": "+1/0", "above_valence_band_eV": null, "below_conduction_band_eV": null}, {"charges": "0/-1", "above_valence_band_eV": null, "below_conduction_band_eV": null}], "formation_energy_with_fermi_level_at_valence_band_top_eV": {"+1": -0.17, "0": null, "-1": 4.37}, "formation_energy_with_fermi_level_in_mid_gap_eV": null, "growth_for_these_energies": {"favours_the_defect": "most", "chemical_potentials_from_elements_at_0_K_eV": {"Be": -1.45, "Cu": -0.03}, "in_equilibrium_with": ["the phases into which the crystal would decompose, in its place", "solid BeS from the Materials Project", "solid Cu₄Si from our own calculations", "solid SiS₂ from the Materials Project", "solid Cu₅Si₂S₇ (structure by analogy)"]}, "unpaired_electrons": {"+1": 0, "0": 1, "-1": 0}}, "structure": {"cell": {"a": 5.005, "c": 10.596}, "sites": [["Cu", "4d", 0, 0.5, 0.25], ["Be", "2a", 0, 0, 0], ["Si", "2b", 0, 0, 0.5], ["S", "8i", 0.2493, 0.2493, 0.1158]], "relaxed_in": "r²SCAN", "starting_structure": "a calculated one, made by putting other elements into a structure from the Materials Project or the Crystallography Open Database and relaxing it with the learned potential PET-OMat"}, "ground_state": {"method": "r²SCAN", "program": "our DFT code", "energy_above_hull_meV_per_atom": 35, "magnetic_order": "none"}, "notes_on_the_results": {"notes": ["Aligned by the mean electrostatic potential, HSE06's valence-band top lies 0.72 eV below r²SCAN's, and its conduction-band bottom 0.12 eV above r²SCAN's, whose gap is 1.88 eV with the supercell's settings. Unless it is said below, a deep level stays put while those edges move, so its depth changes by that edge's shift.", "The charges' crossing (+1/−1) lies 2.27 eV above the valence-band top.", "At a charge of +1, it has 4 S at 2.15 Å, where Cu had 4 S at 2.27 Å. At a charge of −1, it has 4 S at 2.00 to 2.22 Å, where Cu had 4 S at 2.27 Å. At a charge of 0 the defect has the localised electron. 30% of its orbital is on one Si, with 36% in all on three S nearby. The Si's 4 bonds to S, of 2.14 to 2.22 Å, lengthen by between 0.07 and 0.25 Å.", "These energies put the crystal 20 meV per atom above its competing phases of other formulas, which is within the functional's error, so it is taken as level with them, which narrows the chemical potentials' range or fixes them.", "The following capture's numbers are only for information, and aren't settled, since the energy of one of its two charges isn't. At a charge of 0 the defect can capture a hole from the valence-band top, which frees 1.93 eV. The atoms then move, by 2.6 amu^½ Å in mass-weighted distance, and give 0.76 eV to phonons, so the emission peaks at 1.17 eV. Of that relaxation, 0.07 eV is the correction for the cell's size, mostly for the ions' polarisation beyond it. The motion and its forces are only those within the cell. By the forces that set off that motion, the phonons' mean energy is 38 meV, and so the Huang–Rhys factor is 20. That makes the band 0.40 eV wide at half its height in the cold, and 0.51 eV at 300 K. The two states' parabolas cross 0.45 eV up, which is the classical barrier to capture without light. Any error in HSE06's gap passes into these energies.", "At a charge of 0 the electron is loosely trapped. In our tests such ones came out up to 1.1 eV deeper than in HSE06, so that charge's energy and levels aren't settled. That charge may be the lowest in mid-gap, so the energy there isn't settled.", "These numbers aren't settled, and are only for information. The charges that came out stable are +1, 0 and −1. With the Fermi level at the valence-band top, the formation energy came out at 1.76 eV at a charge of 0. A localised carrier's energy is from an orbital of the distorted cell without it, and moves with its band edge from r²SCAN to HSE06. Counted from the valence-band top, the runs put the level (+1/0) at 1.93 eV and the level (0/−1) at 2.61 eV. In mid-gap the formation energy came out at 1.19 eV.", "With the Fermi level less than 0.17 eV above the valence-band top its energy is below zero, so it would form until it had pushed the Fermi level back.", "Only the nearest neighbours are listed, so longer bonds may be left out. HSE06 often makes so wide a gap too narrow, by a few tenths of an eV or, in the widest, by over 2 eV, so levels may lie further from one edge or both than is given, and one just inside the true gap may be missed. The edges' error also passes into the formation energies of charged states, and of those with a shallow or localised carrier.", "The remaining notes are on the crystal's structure and ground state.", "The crystal lies 35 meV per atom above another structure of this formula, one from our own calculations in space group I-4."], "on_the_method": {"known_error": "This sort of defect wasn't checked systematically, but donors' levels deeper than 0.1 eV were 0.4 eV from measured ones on average, and anion vacancies' 0.6 eV; formation energies were 0.5 eV off for Schottky and Frenkel pairs, nearly all in halides, and a like calculation of neutral oxygen vacancies was 0.8 eV off."}}, "run_times": {"this_property": ["Our DFT code, r²SCAN single point (8 atoms, 75 k-points): 7 s on 4 vCPUs (AMD EPYC).", "Our DFT code, HSE06 single point with band energies (8 atoms, 75 k-points, bands at 4 k-points): 46 s on 16 vCPUs (AMD EPYC).", "Our DFT code, r²SCAN single point with band energies (8 atoms, 147 k-points, bands at 4 k-points): 11 s on 4 vCPUs (AMD EPYC).", "Our DFT code, r²SCAN DFPT Γ-point phonons, permittivity and Born charges with their ground state (8 atoms, 128 k-points, further k-points of its own for the field's response): 20 s on 16 vCPUs (AMD EPYC).", "pydefect, finite-size charge corrections, 18 runs: 2 to 4 s each on 4 vCPUs (AMD EPYC), summing to 49 s.", "Its runs, timed or not, include those on the perfect crystal, and any on an element, but not those behind its hull of competing phases."]}}